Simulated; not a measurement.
{"formula": "Sr3Au2Al4", "space_group": "C2/m", "property": "Bader charges", "method": {"name": "r²SCAN, with Bader's analysis of the density", "program": "our DFT code", "known_error": "In our tests on over 100 crystals, our DFT code's and VASP's mean charges of an element differed by 0.01 e in the median, and by about 0.3 e at most, in perchlorates, where our DFT code's match a calculation with all the electrons."}, "notes": ["Sites are numbered by element in the order of the structure's list, and are given only where an element's atoms differ by 0.05 e or more.", "A Bader charge is not an oxidation state: in a salt it's usually smaller, and in an alloy it also counts how the atoms share the space.", "Our own script averages the atoms' charges, and gives any maximum of the density on a bond between two like atoms of a non-metal or metalloid to those atoms.", "Electrons between the atoms, as in an electride, count as an atom's unless the density has a maximum there.", "The values leave out spin–orbit coupling."], "values": {"mean_charges_e": {"Sr": 1.35, "Au": -2.68, "Al": 0.33}, "charges_of_unlike_sites_e": {"Al1": 0.88, "Al2": -0.22}, "mean_basin_volumes_Å3": {"Sr": 21.1, "Au": 40.7, "Al": 22.6}}, "structure": {"cell": {"a": 11.857, "b": 4.43, "c": 9.442, "beta": 108.5}, "sites": [["Sr", "2a", 0, 0, 0], ["Sr", "4i", 0.4008, 0, 0.3093], ["Au", "4i", 0.3222, 0, 0.695], ["Al", "4i", 0.1565, 0, 0.4315], ["Al", "4i", 0.2706, 0, 0.9366]], "relaxed_in": "r²SCAN", "starting_structure": "a calculated one from the Alexandria database"}, "ground_state": {"method": "r²SCAN", "program": "our DFT code", "energy_above_hull_meV_per_atom": 39, "magnetic_order": "none"}, "run_times": {"this_property": ["Our DFT code, r²SCAN single point with Bader charges (9 atoms, 480 k-points): 10 s on 16 vCPUs (AMD EPYC)."]}}